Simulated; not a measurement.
{"material": "amorphous SiO₂/largely crystalline HfO₂ with an oxide layer of 50% Lu and 50% Mg", "family": "dipole layers between amorphous silica and largely crystalline hafnia", "design": {"dopant": "Mg", "codopant": "Lu", "share": 50}, "added_cations_1e14_per_cm2": {"Lu": 3.63, "Mg": 3.63}, "method": "Learned potentials made this structure. NEP89 quenched the two films, and PET-MAD relaxed them, and then, with every mass set to 25 u, melted the middle of the stack at 5000 K, held it at 3200 K for 4.5 ps, cooled it to 1400 K in 9 ps and then to 100 K, and relaxed it. r²SCAN at 500 eV (PAW, Γ point, dipole correction) then relaxed it for up to 12 steps, towards 0.12 eV/Å. Atoms tagged 0 stayed where the potentials put them, and those tagged 2 moved as one body. The undoped stacks' and crystalline oxides' values were calculated beforehand in the DFT code, with the same PAW files. A threshold shift is the vacuum step of a blank, which is the same stack with a layer of HfO₂, less this stack's.", "check_against_measurements": "This method missed its check: for six elements, differences between mean shifts were 0.32 V off, where 0.25 was allowed and predicting no change gives 0.44. That supports a large change's direction, and not its size. The other quantities are unchecked. No measured shift was compared for Lu.", "limits": "There is no silicon channel, gate metal or fixed charge, and the layer was put at the interface by hand. The potentials have no explicit long-range electrostatics. PET-MAD's energies favour large dipoles more than r²SCAN's do, so it probably exaggerates differences between layers. The slab's free faces can set its gap. The melt's height is fixed by an assumed volume for each oxide, which the added thickness mostly repeats.", "note": "This is one small glass. Its step scatters from glass to glass by 0.6 to 1.2 V, depending on the layer, so only the mean of many is a prediction. A state's shares are as the DFT code divides it among the atoms, and another division would give other shares.", "zero_of_the_shifts": "The blank only adds HfO₂ to HfO₂, which should shift nothing, yet its vacuum step lies 0.26 ± 0.05 V from that of the stack with no layer, for an unknown cause. So the zero of these shifts is unsure by about that much, and those from the blank were mostly more negative than the measured ones.", "threshold_shift_of_all_cells_V": {"mean": -0.289, "standard_error": 0.077, "cells": 128, "mean_from_the_stack_with_no_layer": -0.025}, "r2SCAN": {"vacuum_step_hafnia_less_silica_eV": -1.737, "slab_gap_eV": 3.414, "highest_filled_state_shares": {"O": 0.9, "Si": 0.01, "Hf": 0.04, "Mg": 0.01, "Lu": 0.04}, "lowest_empty_state_shares": {"O": 0.39, "Si": 0.0, "Hf": 0.61, "Mg": 0.01, "Lu": 0.0}, "threshold_shift_V": -0.085, "largest_force_left_eV_per_angstrom": 1.047, "dopants": {"Lu": {"effective_coordination_number": 5.0, "oxygen_bond_angstrom": 2.195, "share_of_its_oxygens_on_Si": 0.41, "share_of_its_oxygens_on_Hf": 0.77}, "Mg": {"effective_coordination_number": 3.97, "oxygen_bond_angstrom": 2.018, "share_of_its_oxygens_on_Si": 0.24, "share_of_its_oxygens_on_Hf": 0.88}}, "Si_O_Si_bridges": 41, "oxygens_on_one_Si": 14, "O_O_bonds": 0}, "structure_from_the_learned_potentials": {"cell_angstrom": [10.5, 10.5, 29.0], "elements": "O O Si O O O O O O Si Si Si Si O O Si O Si O O O Si Si O O Si O O Si O O O O Si O Si Si O O Si O O O O O O O O Si O O O Si O O O O Si Si Si Si O Si Si O O O O O Si O O Hf O O Hf O Hf Hf O O O Hf Hf O O Hf O Hf O Hf O O O Hf O Hf O O O O O Hf O O O O O O O O O O O O O O O O Hf O O Hf Hf O O O Hf O O Hf Hf O O O Hf O O Hf Hf O Hf Hf Hf Mg O O O O Mg Lu O Lu O O Mg O Lu O O Mg Lu", "tags": "110010010100100011101110111010101001111001101001011001010110000100111010212121212121211122222212111112212222111211112111111211222211222212212122111111111111111111", "positions_angstrom": [[0.328, 0.673, 12.901], [4.12, 8.814, 9.981], [0.344, 5.976, 6.398], [9.718, 9.804, 5.587], [2.895, 2.594, 9.286], [4.152, 6.838, 8.085], [7.251, 0.693, 5.471], [7.574, 8.827, 11.812], [0.529, 8.757, 7.706], [8.116, 9.819, 15.863], [0.458, 9.596, 9.078], [3.5, 6.407, 6.658], [5.387, 5.583, 11.616], [6.832, 5.11, 6.948], [0.654, 3.058, 8.13], [5.507, 4.121, 6.817], [6.964, 0.11, 9.875], [9.04, 8.416, 11.266], [7.945, 5.354, 9.39], [6.113, 8.684, 8.091], [2.085, 2.545, 13.088], [4.416, 3.172, 9.685], [8.366, 5.346, 10.98], [4.323, 5.068, 6.201], [9.993, 8.75, 12.534], [2.91, 9.278, 10.976], [1.639, 5.579, 17.445], [5.189, 3.599, 8.325], [1.317, 2.085, 9.226], [5.562, 2.706, 5.945], [9.012, 6.829, 11.129], [8.28, 10.356, 7.674], [4.573, 5.673, 13.014], [6.818, 10.139, 8.358], [4.544, 0.043, 5.555], [1.896, 4.681, 16.05], [1.562, 1.364, 12.085], [5.694, 8.314, 13.688], [9.585, 9.194, 9.937], [5.759, 1.071, 6.108], [3.595, 9.379, 7.705], [6.938, 5.081, 11.768], [5.101, 1.925, 10.45], [9.48, 6.137, 7.328], [2.595, 3.247, 16.241], [8.721, 3.647, 7.679], [3.735, 7.748, 5.696], [1.606, 9.044, 10.051], [0.486, 8.895, 6.071], [0.89, 2.182, 10.814], [9.459, 4.375, 11.635], [1.92, 6.02, 6.876], [4.563, 8.34, 8.509], [8.775, 10.363, 14.428], [1.916, 9.595, 5.627], [4.542, 4.543, 10.628], [0.292, 7.362, 5.502], [5.995, 8.556, 12.097], [6.118, 0.81, 11.078], [8.717, 0.44, 6.203], [3.476, 9.358, 6.077], [0.119, 4.393, 5.92], [10.071, 3.192, 6.914], [10.159, 9.889, 13.633], [9.642, 1.796, 6.201], [0.574, 0.648, 8.702], [5.337, 10.005, 11.731], [2.98, 8.349, 12.27], [7.013, 1.509, 12.188], [8.234, 5.179, 7.816], [0.547, 9.313, 14.839], [5.866, 0.78, 7.704], [6.676, 5.898, 22.002], [2.922, 5.71, 15.367], [4.927, 7.011, 21.711], [3.097, 6.891, 13.603], [6.674, 4.525, 23.474], [4.879, 9.676, 19.32], [1.428, 3.234, 23.102], [6.713, 5.38, 19.704], [3.178, 4.525, 23.473], [4.704, 0.693, 14.103], [8.427, 8.484, 23.098], [1.002, 0.013, 16.343], [1.429, 9.74, 21.515], [2.828, 0.569, 15.821], [8.641, 4.668, 19.283], [10.228, 0.452, 19.896], [3.176, 5.898, 22.0], [3.176, 9.775, 23.474], [10.177, 0.651, 21.998], [10.177, 4.528, 23.475], [3.177, 2.084, 23.529], [6.677, 7.334, 23.527], [4.61, 9.798, 15.478], [1.428, 4.489, 21.518], [1.469, 4.91, 19.326], [7.99, 3.334, 17.912], [6.83, 5.673, 16.004], [3.222, 0.411, 19.939], [7.952, 3.026, 15.386], [8.425, 4.489, 21.519], [8.427, 3.234, 23.102], [10.26, 5.818, 19.938], [10.177, 2.086, 23.526], [3.176, 7.334, 23.525], [4.927, 1.763, 21.712], [10.177, 7.337, 23.526], [4.7, 10.499, 17.506], [3.258, 8.275, 15.266], [3.108, 8.51, 18.787], [8.425, 9.739, 21.514], [2.726, 3.28, 19.244], [0.59, 8.927, 17.745], [0.392, 4.42, 15.362], [5.729, 7.959, 19.212], [8.426, 7.014, 21.71], [4.986, 5.612, 17.758], [10.46, 3.504, 18.691], [6.755, 6.969, 17.853], [8.293, 8.263, 18.771], [6.656, 0.286, 19.798], [8.433, 10.119, 19.221], [6.676, 0.648, 22.002], [8.742, 10.475, 17.224], [8.711, 5.936, 17.797], [10.176, 9.777, 23.468], [1.428, 8.484, 23.098], [4.926, 9.736, 21.517], [1.428, 1.766, 21.711], [1.619, 9.651, 19.352], [4.746, 4.499, 19.388], [4.928, 4.487, 21.516], [6.678, 2.084, 23.528], [6.677, 9.775, 23.473], [4.927, 8.482, 23.1], [5.266, 3.018, 18.195], [8.426, 1.765, 21.71], [3.176, 0.648, 22.002], [6.366, 3.858, 16.552], [1.426, 7.014, 21.71], [9.558, 3.227, 16.504], [10.176, 5.9, 22.002], [4.928, 3.233, 23.1], [3.456, 2.185, 14.563], [5.52, 7.955, 16.522], [2.668, 0.338, 11.501], [1.554, 5.914, 12.978], [3.197, 5.802, 19.884], [9.624, 7.652, 17.414], [3.516, 1.829, 17.649], [8.21, 8.186, 15.996], [3.534, 7.111, 17.064], [5.609, 7.19, 11.235], [10.48, 1.645, 16.02], [1.036, 2.055, 19.532], [1.608, 0.806, 18.169], [6.658, 1.565, 14.193], [5.243, 2.934, 15.275], [6.636, 10.39, 15.639], [6.657, 7.261, 14.958], [0.545, 4.212, 12.938]]}, "structure_after_r2SCAN": {"cell_angstrom": [10.5, 10.5, 29.0], "elements": "O O Si O O O O O O Si Si Si Si O O Si O Si O O O Si Si O O Si O O Si O O O O Si O Si Si O O Si O O O O O O O O Si O O O Si O O O O Si Si Si Si O Si Si O O O O O Si O O Hf O O Hf O Hf Hf O O O Hf Hf O O Hf O Hf O Hf O O O Hf O Hf O O O O O Hf O O O O O O O O O O O O O O O O Hf O O Hf Hf O O O Hf O O Hf Hf O O O Hf O O Hf Hf O Hf Hf Hf Mg O O O O Mg Lu O Lu O O Mg O Lu O O Mg Lu", "tags": "110010010100100011101110111010101001111001101001011001010110000100111010212121212121211122222212111112212222111211112111111211222211222212212122111111111111111111", "positions_angstrom": [[0.559, 0.555, 12.907], [4.082, 8.748, 9.975], [0.344, 5.976, 6.398], [9.718, 9.804, 5.587], [2.914, 2.58, 9.28], [4.152, 6.838, 8.085], [7.251, 0.693, 5.471], [7.652, 8.709, 11.733], [0.529, 8.757, 7.706], [8.461, 9.416, 15.794], [0.458, 9.596, 9.078], [3.5, 6.407, 6.658], [5.426, 5.591, 11.558], [6.832, 5.11, 6.948], [0.654, 3.058, 8.13], [5.507, 4.121, 6.817], [7.05, 0.105, 9.846], [9.104, 8.343, 11.131], [7.923, 5.28, 9.403], [6.113, 8.684, 8.091], [2.366, 2.432, 13.028], [4.442, 3.137, 9.675], [8.421, 5.302, 10.969], [4.323, 5.068, 6.201], [10.144, 8.696, 12.298], [2.896, 9.196, 10.973], [2.125, 5.066, 17.378], [5.189, 3.599, 8.325], [1.33, 2.08, 9.219], [5.562, 2.706, 5.945], [9.138, 6.756, 11.001], [8.28, 10.356, 7.674], [4.636, 5.767, 12.969], [6.818, 10.139, 8.358], [4.544, 0.043, 5.555], [2.32, 4.258, 15.934], [1.739, 1.294, 12.057], [5.776, 8.196, 13.509], [9.546, 9.174, 9.816], [5.759, 1.071, 6.108], [3.595, 9.379, 7.705], [7.001, 5.184, 11.84], [5.132, 1.89, 10.428], [9.48, 6.137, 7.328], [3.182, 2.914, 16.07], [8.721, 3.647, 7.679], [3.735, 7.748, 5.696], [1.56, 9.021, 10.089], [0.486, 8.895, 6.071], [0.971, 2.145, 10.847], [9.478, 4.305, 11.654], [1.92, 6.02, 6.876], [4.563, 8.34, 8.509], [9.096, 10.039, 14.381], [1.916, 9.595, 5.627], [4.604, 4.489, 10.649], [0.292, 7.362, 5.502], [6.058, 8.502, 11.926], [6.186, 0.8, 11.022], [8.717, 0.44, 6.203], [3.476, 9.358, 6.077], [0.119, 4.393, 5.92], [10.071, 3.192, 6.914], [10.448, 9.671, 13.509], [9.642, 1.796, 6.201], [0.574, 0.648, 8.702], [5.43, 9.951, 11.594], [2.973, 8.281, 12.286], [7.18, 1.491, 12.044], [8.234, 5.179, 7.816], [0.882, 8.834, 14.504], [5.866, 0.78, 7.704], [7.218, 5.212, 21.843], [3.172, 5.45, 15.232], [5.469, 6.326, 21.552], [3.034, 6.82, 13.632], [7.216, 3.839, 23.315], [5.38, 9.123, 19.144], [1.97, 2.548, 22.943], [7.256, 4.719, 19.708], [3.719, 3.84, 23.314], [5.207, 0.396, 13.931], [8.969, 7.799, 22.939], [1.854, -0.835, 16.058], [1.971, 9.054, 21.356], [3.427, 0.309, 15.567], [9.13, 4.119, 19.064], [10.787, -0.203, 19.72], [3.717, 5.212, 21.841], [3.718, 9.089, 23.315], [10.719, -0.034, 21.839], [10.718, 3.842, 23.316], [3.719, 1.398, 23.37], [7.219, 6.648, 23.368], [5.041, 9.436, 15.24], [1.97, 3.803, 21.359], [2.01, 4.2, 19.183], [8.515, 2.78, 17.726], [7.363, 5.258, 15.54], [3.71, -0.237, 19.812], [8.572, 2.506, 15.215], [8.967, 3.804, 21.36], [8.969, 2.548, 22.943], [10.78, 5.143, 19.76], [10.719, 1.4, 23.367], [3.718, 6.648, 23.366], [5.469, 1.077, 21.553], [10.719, 6.651, 23.367], [5.112, 9.949, 17.368], [3.263, 8.158, 15.458], [3.629, 7.864, 18.746], [8.967, 9.053, 21.355], [3.108, 2.548, 19.05], [1.166, 8.246, 17.526], [0.813, 3.844, 15.335], [6.235, 7.454, 18.671], [8.968, 6.328, 21.552], [5.732, 5.112, 17.499], [10.96, 2.855, 18.437], [7.343, 6.651, 17.257], [8.867, 7.745, 18.549], [7.148, -0.334, 19.679], [8.944, 9.553, 19.088], [7.218, -0.037, 21.842], [9.013, 10.111, 17.159], [9.083, 5.41, 17.578], [10.718, 9.092, 23.309], [1.97, 7.799, 22.939], [5.468, 9.05, 21.358], [1.97, 1.08, 21.552], [2.127, 9.023, 19.19], [5.439, 4.027, 19.192], [5.47, 3.801, 21.357], [7.219, 1.398, 23.369], [7.219, 9.09, 23.314], [5.469, 7.796, 22.941], [5.781, 2.553, 17.964], [8.968, 1.079, 21.551], [3.718, -0.037, 21.843], [6.977, 3.478, 16.322], [1.968, 6.328, 21.55], [10.167, 2.377, 16.398], [10.718, 5.214, 21.843], [5.47, 2.547, 22.941], [3.951, 1.905, 14.365], [5.801, 7.42, 16.011], [2.812, 0.273, 11.437], [1.547, 5.779, 13.025], [3.766, 5.114, 19.684], [10.182, 7.041, 17.256], [4.022, 1.369, 17.442], [8.523, 7.776, 15.901], [4.043, 6.638, 17.012], [5.636, 7.157, 11.054], [11.13, 0.783, 15.933], [1.524, 1.351, 19.247], [2.216, 0.076, 17.927], [7.17, 1.181, 14.066], [5.818, 2.617, 15.067], [6.988, 9.976, 15.543], [6.637, 6.633, 14.379], [0.648, 4.004, 12.891]]}, "run_times": ["melt and quench of 2 cells with the learned potential PET-MAD, 64 runs (162 atoms): 2,270 to 4,951 s each on 4 vCPUs (AMD EPYC, Intel Xeon).", "r²SCAN relaxation, 128 runs (162 atoms): 87 to 965 s each on 16 vCPUs (AMD EPYC, Intel Xeon).", "HSE06 single point, 4 runs (162 atoms): 624 to 1,263 s each on 16 vCPUs (AMD EPYC, Intel Xeon)."]}